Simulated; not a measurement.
{"formula": "Rb2Cu(H2P2O7)2·2H2O", "space_group": "P-1", "property": "lattice thermal conductivity", "of": {"temperature_K": 300}, "method": {"name": "the phonons' Boltzmann equation with three-phonon, four-phonon and isotope scattering but none by spins, and wave-like tunnelling between branches, on forces from r²SCAN", "program": "The DFT code, phono3py 4.13 and FourPhonon 1.3, with our own scripts for the force constants", "known_error": "In our tests near 300 K, some in PBEsol, crystals that were too anharmonic for this method or had imaginary modes came out at 0.3 to 4 times the measured value."}, "notes": ["The crystal is taken as perfectly ordered, and any mixing of its elements on one kind of site, as in a solid solution, would usually lower the conductivity, and greatly if their masses differ widely.", "The forces are those of the ferromagnetic state that was calculated, at 0 K. Heat that the spins carry is left out, and so is their scattering of phonons. That scattering would lower the lattice's part, above all where the spins are disordered. In our test at 300 K, MnF₂, MnO and MnTe, and NiO and Fe₂O₃ with a U, came out at 0.7 to 1.4 times their measured conductivities, but Cr₂O₃ at 3.4 times.", "An element's sites are numbered in the order in which the structure lists them.", "Wavevectors q are in the reciprocal axes of the conventional cell.", "The remaining notes are on the crystal's structure and ground state.", "r²SCAN can choose the wrong magnetic order, or give one to a crystal that really has none."], "caution": "Some of these results are doubtful; see the notes after them.", "structure": {"cell": {"a": 6.887, "b": 7.458, "c": 7.827, "alpha": 83.72, "beta": 71.87, "gamma": 84.32}, "sites": [["Rb", "2i", 0.3906, 0.7738, 0.2205], ["Cu", "1a", 0, 0, 0], ["H", "2i", 0.1154, 0.3164, 0.7636], ["H", "2i", 0.132, 0.1864, 0.6157], ["H", "2i", 0.2477, 0.4557, 0.0287], ["H", "2i", 0.4457, 0.2298, 0.3952], ["P", "2i", 0.1734, 0.2302, 0.2334], ["P", "2i", 0.2472, 0.6885, 0.7577], ["O", "2i", 0.0552, 0.2133, 0.7385], ["O", "2i", 0.0659, 0.7284, 0.6657], ["O", "2i", 0.1969, 0.1136, 0.0815], ["O", "2i", 0.2312, 0.8286, 0.887], ["O", "2i", 0.2391, 0.4956, 0.8388], ["O", "2i", 0.2648, 0.4162, 0.1536], ["O", "2i", 0.264, 0.1497, 0.3781], ["O", "2i", 0.435, 0.7122, 0.5854]], "relaxed_in": "r²SCAN", "starting_structure": "a calculated one from the Materials Project"}, "values": {"conductivity_W_per_m_K": null}, "ground_state": {"method": "r²SCAN", "program": "dft", "energy_above_hull_meV_per_atom": 5, "magnetic_order": "ferromagnetic", "kind_of_order_is_decided_in_this_method": false}, "notes_on_the_results": {"notes": ["The conductivity isn't settled, since the calculation gives its phonons a mean width of 14.3% of their frequencies, which is too wide for the method, whose limit is 8%. That width may be the method's error, since the crystal has stiff bonds, with phonons up to 3613 cm⁻¹, and where such bonds swing, as in a molecular ion, this method can overstate four-phonon scattering. Without four-phonon scattering, whose calculated rates are unsure once they are so high, the mean width would be 4.0%. The fitted force constants give no imaginary phonon.", "The solution itself came to 1.00 W/(m K), as a mean over directions. That and the figures below may be far off, and count as no values. In our tests, crystals that were too anharmonic mostly came out at 0.4 to 0.9 times their measured conductivities, but CuI at 4 times. The force constants were fitted to the forces in 142 randomly displaced supercells, with Born charges found by perturbation theory with PBEsol+U, on the crystal as relaxed in that, with a U of 7 eV on Cu.", "By direction, the solution came to 1.11 W/(m K) along a, 1.00 along b and 1.02 along c, and its principal values are 0.82, 0.89 and 1.28. The lowest lies 33° from the normal to a and b.", "The heat capacity is 1.91 MJ/(m³ K). In displacements as large as classical thermal motion's, the cubic forces are 16% of the harmonic ones. The strongest bonds set that figure, which says little of a loosely held atom. Over all the modes, most of which carry little heat, the phonons' widths are on average 14.3% of their frequencies, and would be 4.0% without four-phonon scattering. Four-phonon collisions make 38% of the scattering of those that carry the heat.", "Half of the heat is carried by phonons below 34 cm⁻¹, and nine tenths below 282, in a spectrum that reaches 3613 and whose widest gap runs from 1653 to 2528. Half is carried by free paths of over 5.9 nm, in modes that hold 0.81% of the heat capacity. Half is carried by phonons that are faster than 1.8 km/s, and half by those that live longer than 2.8 ps. These medians follow whichever modes still carry the heat, so more scattering can raise them.", "By frequency, in steps of 50 cm⁻¹ from zero, the shares of the heat are 71, 9, 4, 3, 2, 1, 3, 1 and 1%, with 4% above 450. By branch, counted from the lowest at each wavevector, the first 6 carry 30, 31, 11, 2, 1 and 1%, and the other 87 together 24%.", "These are the 8 modes with the largest shares of the heat on this mesh of 175 wavevectors, each with its number of equivalent wavevectors, its frequency, speed and lifetime, and their joint share: branch 2 at q = (1/7, 0, 0), ×2, 14 cm⁻¹, 2.4 km/s, 23 ps, 6.8%; branch 1 at q = (0, 1/5, 0), ×2, 15 cm⁻¹, 1.7 km/s, 15 ps, 3.1%; branch 3 at q = (0, 0, 1/5), ×2, 33 cm⁻¹, 3.2 km/s, 3.4 ps, 2.3%; branch 2 at q = (0, 1/5, 0), ×2, 17 cm⁻¹, 2.0 km/s, 7.4 ps, 2.2%; branch 1 at q = (0, 0, 1/5), ×2, 11 cm⁻¹, 1.2 km/s, 19 ps, 2.0%; branch 1 at q = (0, 1/5, 1/5), ×2, 20 cm⁻¹, 2.1 km/s, 7.4 ps, 1.9%; branch 2 at q = (1/7, 0, 1/5), ×2, 27 cm⁻¹, 2.6 km/s, 4.3 ps, 1.9%; branch 1 at q = (1/7, 1/5, 0), ×2, 19 cm⁻¹, 1.9 km/s, 8.5 ps, 1.8%. The modes nearest Γ also stand for the longer waves that the mesh misses, so their shares, and those of the lowest frequencies, depend on the mesh. The four-phonon rates are sampled at random, so the lifetime and share of a mode that is scattered mostly that way can be far off.", "It would be 35% higher without four-phonon scattering, the same with one isotope of each element, and the same by relaxation times, which treat every collision as resisting the flow. Tunnelling between modes gives 64% of it, or 0.64 W/(m K), which is left out of the shares of the heat above. Our own correction for the longest sound waves, which phono3py's mesh samples poorly, gives 6% of the conductivity. In grains of 100 nm, whose walls scatter every phonon, it is 0.96 W/(m K), or 96% as much. That includes 0.64 W/(m K) of tunnelling, which was calculated again with the walls' scattering added to the modes' widths. Of the heat in those grains, tunnelling aside, half is carried below 36 cm⁻¹ and nine tenths below 309, and the lowest three branches carry 68%. With tunnelling, the conductivity within such a grain is 1.07 W/(m K) along a, 0.96 along b and 0.99 along c. Tunnelling isn't calculated again for the mean values without four-phonon scattering and with one isotope of each element, but is held at 0.64 W/(m K).", "By the fitted force constants, the lowest optical mode at Γ is 42 cm⁻¹, with 48% of its kinetic energy on O (11% on O4), 36% on Rb and 15% on P; and the lowest mode of the waves that double the cell, at q = (0, 0, 1/2), is 22 cm⁻¹, with 39% of its kinetic energy on O, 30% on Rb, 19% on P and 11% on Cu. Under 40 cm⁻¹ the fit can be off by tens of cm⁻¹, and can hide a weak instability. A mode can be low because its atoms are heavy, so these shares needn't show which atom is held most loosely.", "At 300 K its phonons are strongly damped. Heat then also shifts their frequencies, which is left out, and can change the value by a third or more. The widths and the four-phonon share may be too high, and the conductivity too low, since the crystal has stiff bonds, with phonons up to 3613 cm⁻¹, and where such bonds swing, as in a molecular ion, this method can overstate four-phonon scattering. Hydrogen's zero-point motion is large, and its effect on the force constants is left out. In our test, r²SCAN gave LiH 1.5 times its measured conductivity, and NaH 3 times a pressed pellet's.", "A separate calculation of its harmonic spectrum, by frozen waves, found no imaginary mode at its own wavevectors.", "The remaining notes are on the crystal's structure and ground state.", "The magnetic order is undecided, since the lowest states are too close to rank with confidence.", "Without a U, the gap in r²SCAN of a compound with moments on an open d shell can be several times too narrow."]}, "run_times": {"this_property": ["Drawing of randomly displaced supercells: 5 s on 4 vCPUs (AMD EPYC).", "r²SCAN single point, 146 runs (spin-polarised): from 16 s (124 atoms, 4 k-points) to 1.8 min (155 atoms, 12 k-points) on 16 vCPUs (AMD EPYC), summing to 93 min.", "PBEsol+U single point, 3 runs (31 atoms, spin-polarised): from 10 s (36 k-points) to 27 s (120 k-points) on 16 vCPUs (AMD EPYC), summing to 51 s.", "PBEsol+U search for the lowest filling of the orbitals (31 atoms, 8 k-points, spin-polarised, light settings): 18 s on 4 vCPUs (AMD EPYC).", "PBEsol+U relaxation (31 atoms, 36 k-points, spin-polarised, 12 steps): 36 s on 16 vCPUs (AMD EPYC).", "PBEsol+U single point with band energies, 2 runs (31 atoms, 120 k-points, spin-polarised): 30 s (bands at 22 k-points) and 49 s (bands at 106 k-points) on 16 vCPUs (AMD EPYC).", "PBEsol+U DFPT permittivity and Born charges with their ground state (31 atoms, 48 k-points, further k-points of its own for the field's response, spin-polarised): 82 s on 16 vCPUs (AMD EPYC).", "phono3py and FourPhonon, phonon Boltzmann transport with three-phonon scattering and randomly sampled four-phonon processes, after a fit of force constants to given forces (31 atoms, 175 three-phonon q-points): 28 min on 32 vCPUs (Intel Xeon).", "Together these used 41 vCPU-hours."]}}